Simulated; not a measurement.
{"formula": "Cu2PtBr6", "space_group": "R-3", "property": "band gap", "method": {"name": "HSE06, without phonons or spin–orbit coupling, but for the values that name the coupling", "program": "dft", "known_error": "In our tests on nine compounds of Pd, Pt or Ir without moments, none an oxide, fluoride or chloride, HSE06 missed the measured gap by 0.3 eV on average, either way."}, "notes": ["HSE06's band edges were sought on its k-mesh, at points where the ground state's bands lie at or near their edges, and where its own levels pointed to a narrower gap. So a place that symmetry doesn't fix is usually taken from those bands, and is only rough.", "The change that spin–orbit coupling makes to the gap is from HSE06 made self-consistent with it.", "Coordinates of k are in the reciprocal axes of the conventional cell.", "The remaining notes are on the crystal's structure and ground state.", "r²SCAN binds monovalent Cu in halides too weakly against divalent Cu and the metal, by 0.3 to 0.5 eV for each Cu atom in our tests against measurement. So it makes the real CuCl, CuBr and CuI unstable, and halides with less Cu too stable."], "values": {"band_gap_eV": 1.62, "gap_type": "indirect", "valence_top_at": "Γ", "conduction_bottom_at": "near k = (0.42, −0.25, 0.95)", "least_direct_gap_eV": 1.88, "least_direct_gap_at": "near k = (0.42, −0.25, 0.95)", "band_gap_with_spin_orbit_eV": 1.59, "least_direct_gap_with_spin_orbit_eV": 1.88}, "structure": {"cell": {"a": 6.51, "c": 18.183}, "sites": [["Cu", "6c", 0, 0, 0.2639], ["Pt", "3a", 0, 0, 0], ["Br", "18f", 0.0192, 0.3218, 0.0805]], "relaxed_in": "r²SCAN+rVV10", "starting_structure": "a calculated one, made by putting other elements into a structure from the Materials Project or the Crystallography Open Database and relaxing it with the learned potential PET-OMat"}, "ground_state": {"method": "r²SCAN+rVV10", "program": "dft", "energy_above_hull_meV_per_atom": 8, "band_gap_eV": 0.79, "band_gap_with_spin_orbit_eV": 0.79, "magnetic_order": "none"}, "run_times": {"this_property": ["HSE06 single point with band energies, 2 runs (9 atoms): 16 s (16 k-points, bands at 2 k-points) and 21 s (4×4×4 k-mesh, bands at 4 k-points) on 16 vCPUs (AMD EPYC).", "HSE06+SOC single point with band energies (9 atoms, 16 k-points, bands at 2 k-points): 56 s on 16 vCPUs (AMD EPYC).", "Together these used 25 vCPU-minutes."]}}